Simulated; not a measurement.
{"formula": "Ca3Ir", "space_group": "Pnma", "property": "electric field gradients and quadrupole couplings", "method": {"name": "r²SCAN", "program": "dft", "known_error": "These runs use's own PAW data, which differ from the ground state's."}, "notes": ["The gradients are for atoms at rest. Vzz is the tensor's principal value of largest size. A coupling is the size of eQVzz/h, for the isotope's tabulated quadrupole moment Q (Stone, IAEA, INDC(NDS)-0833, 2021). A site's number counts its element's sites in the structure's order.", "Spin–orbit coupling is left out, which can move the gradients at and beside Ir. In our tests it moved some heavy elements' by next to nothing, and Bi's in Bi₂Se₃ by over half."], "caution": "Some of these results are doubtful; see the notes after them.", "structure": {"cell": {"a": 7.757, "b": 9.252, "c": 6.412}, "sites": [["Ca", "4c", 0.0426, 0.25, 0.1384], ["Ca", "8d", 0.166, 0.0667, 0.6573], ["Ir", "4c", 0.3733, 0.25, 0.9564]], "relaxed_in": "r²SCAN", "starting_structure": "a calculated one from the Alexandria database"}, "values": {"sites": {"Ca1": {"Vzz_1e21_V_per_m2": -3.54, "asymmetry": 0.63, "isotope": "43Ca", "quadrupole_coupling_size_MHz": 3.49, "highest_NQR_line_MHz": 0.717}, "Ca2": {"Vzz_1e21_V_per_m2": 3.03, "asymmetry": 0.44, "isotope": "43Ca", "quadrupole_coupling_size_MHz": 2.99, "highest_NQR_line_MHz": 0.629}, "Ir": {"Vzz_1e21_V_per_m2": 8.79, "asymmetry": 0.08, "Vzz_axis": "along a", "isotope": "191Ir", "quadrupole_coupling_size_MHz": 173, "highest_NQR_line_MHz": 86.8}}}, "ground_state": {"method": "r²SCAN", "program": "dft", "energy_above_hull_meV_per_atom": 0, "magnetic_order": null}, "notes_on_the_results": {"notes": ["Among the atoms of Ir, Vzz lies along 2 different directions.", "By Löwdin's projections in the DFT code, Ir's d orbitals hold 8.42 electrons, and dxy + dx²−y² − (dxz + dyz)/2 − dz² is −0.02, with z along the axis of Vzz. These counts move charge from anions to cations, so they compare only between sites with like neighbours, and to about 0.03 electron. A positive imbalance makes Vzz more positive, but uneven p orbitals, which aren't counted, often outweigh it.", "The gradient at Ir is less sure than the known error says.", "At Ca1 and Ca2, a coarser mesh of k-points may change the gradient by up to a quarter, or by 0.04 × 10²¹ V/m² where it is small."]}, "run_times": {"this_property": ["r²SCAN single point with electric field gradients (16 atoms, 420 k-points): 62 s on 4 vCPUs (Intel Xeon).", "r²SCAN single point with electric field gradients on a coarser k-mesh as a check (16 atoms, 200 k-points): 69 s on 4 vCPUs (Intel Xeon).", "r²SCAN single point (16 atoms, 200 k-points): 19 s on 16 vCPUs (AMD EPYC).", "Together these used 14 vCPU-minutes."]}}